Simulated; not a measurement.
{"material": "amorphous Si₀.₇Ti₀.₃O₂ on 4H-SiC", "family": "amorphous insulators on GaN and silicon carbide", "design": {"channel": "4H-SiC", "host": "Si", "guest": "Ti", "share": 0.3, "nitrogen": 0}, "what": "one periodic stack of amorphous Si₀.₇Ti₀.₃O₂ and 4H-SiC(0001), with two interfaces", "formula": "Ti10C120H24O80Si144", "method": "Quenched from the melt with the learned potential PET-MAD, and partly relaxed in r²SCAN with the channel's inner planes held. The barriers use this stack's line-up, HSE06 edges for the channel, and dielectric-dependent PBE0 edges for the vibrating glass. The channel is two mirrored halves, whose backs are capped with hydrogen and face each other across a gap.", "check_against_measurements": {"summary": "Barriers for holes were compared with 18 photoemission values from three groups, mostly of simple oxides on GaN. A change of insulator within one group's values was 0.63 eV off, against 1.03 eV for predicting no change, but among the metal oxides alone it was hardly better than predicting no change. Barriers for electrons failed the same check (1.6 eV off, no better than no change), and oxynitrides, the interface's own dipole and the other properties are unchecked.", "properties": {"barrier for holes": {"bar": "missed, with an error in a change of 0.63 eV, where 0.5 was allowed and predicting no change gives 1.03", "least_change_taken_as_resolved": "0.65 eV"}}, "failed": {"barrier for electrons": "an error in a change of 1.63 eV, against a bar of 0.50 and 1.60 for predicting no change"}}, "known_limit": "Against 12 measured cases on GaN and SiC, ten of this method's conduction edges were within about 0.8 eV, as often high as low. MgO's was about 3 eV too low, and that of an oxide of Al and Ti 1.5 eV too high. So a change in the barrier for electrons between insulators was no better than predicting none.", "caveats": ["By our own rule, a cell is partly crystallised if its cations' strongest Bragg peak is over half a perfect crystal's. Glassy ones have 0.15 to 0.4 of it, and some lie between.", "The hybrid's gaps of these glasses can miss those of real films by about 2 eV either way. Silica's is 9.9 eV against a measured 8.9 (Afanas'ev and Stesmans, 2000), and MgO's barriers on GaN are 2.3 eV for holes and 0.1 for electrons, against a measured 1.2 and 2.8 (Supardan and colleagues, 2019)."], "against_photoemission": "This very pair wasn't compared. In the check's SiO₂ on 4H-SiC, the insulator's conduction edge over the channel's valence edge is 0.13 eV above one group's measured value, and the barrier for holes is 0.88 eV above one group's measured value. This design may miss by another amount.", "quench_ps": 13.8, "partly_crystallised": false, "strongest_bragg_peak_of_the_cations": 0.216, "barriers_ev": {"electrons": 0.963, "holes": 3.112}, "r2scan_gap_at_one_k_point_ev": 2.456, "largest_force_left_ev_angstrom": 0.05, "structure_from_learned_potential": {"lattice_angstrom": [[9.228, 5.328, 0.0], [-9.228, 5.328, 0.0], [0.0, 0.0, 45.202]], "sites_fractional": [["Si", 0.9953, 0.5046, 0.6069], ["Si", 0.1703, 0.8356, 0.6071], ["Si", 0.0046, 0.0052, 0.6064], ["Si", 0.1642, 0.3316, 0.6075], ["Si", 0.3307, 0.6719, 0.607], ["Si", 0.3343, 0.1696, 0.6044], ["Si", 0.4945, 0.503, 0.6059], ["Si", 0.6684, 0.8348, 0.6068], ["Si", 0.5014, 0.0082, 0.605], ["Si", 0.6634, 0.3371, 0.6055], ["Si", 0.8357, 0.6766, 0.6067], ["Si", 0.8316, 0.1728, 0.6055], ["C", 0.1643, 0.6681, 0.5923], ["C", 0.3322, 0.0014, 0.5913], ["C", 0.1675, 0.1699, 0.5918], ["C", 0.3282, 0.5024, 0.5932], ["C", 0.5019, 0.8376, 0.5936], ["C", 0.4986, 0.3388, 0.5914], ["C", 0.6655, 0.6683, 0.5925], ["C", 0.8346, 0.0033, 0.5933], ["C", 0.6672, 0.1725, 0.5909], ["C", 0.8305, 0.5057, 0.593], ["C", 0.0039, 0.8382, 0.5929], ["C", 0.001, 0.3386, 0.5931], ["Si", 0.1661, 0.6666, 0.5507], ["Si", 0.3326, 0.9997, 0.5502], ["Si", 0.1667, 0.1671, 0.5503], ["Si", 0.3317, 0.5001, 0.551], ["Si", 0.5004, 0.834, 0.551], ["Si", 0.4999, 0.3345, 0.5502], ["Si", 0.6664, 0.6665, 0.5506], ["Si", 0.8334, 0.0004, 0.5509], ["Si", 0.6667, 0.1676, 0.55], ["Si", 0.8327, 0.5011, 0.5508], ["Si", 0.0011, 0.8343, 0.5508], ["Si", 0.0007, 0.3347, 0.551], ["C", 0.1667, 0.5, 0.5368], ["C", 0.3333, 0.8333, 0.5368], ["C", 0.1667, 1.0, 0.5368], ["C", 0.3333, 0.3333, 0.5368], ["C", 0.5, 0.6667, 0.5368], ["C", 0.5, 0.1667, 0.5368], ["C", 0.6667, 0.5, 0.5368], ["C", 0.8333, 0.8333, 0.5368], ["C", 0.6667, 1.0, 0.5368], ["C", 0.8333, 0.3333, 0.5368], ["C", 0.0, 0.6667, 0.5368], ["C", 0.0, 0.1667, 0.5368], ["Si", 0.1667, 0.5, 0.4949], ["Si", 0.3333, 0.8333, 0.4949], ["Si", 0.1667, 1.0, 0.4949], ["Si", 0.3333, 0.3333, 0.4949], ["Si", 0.5, 0.6667, 0.4949], ["Si", 0.5, 0.1667, 0.4949], ["Si", 0.6667, 0.5, 0.4949], ["Si", 0.8333, 0.8333, 0.4949], ["Si", 0.6667, 1.0, 0.4949], ["Si", 0.8333, 0.3333, 0.4949], ["Si", 0.0, 0.6667, 0.4949], ["Si", 0.0, 0.1667, 0.4949], ["C", 0.1667, 0.6667, 0.4809], ["C", 0.3333, 0.0, 0.4809], ["C", 0.1667, 0.1667, 0.4809], ["C", 0.3333, 0.5, 0.4809], ["C", 0.5, 0.8333, 0.4809], ["C", 0.5, 0.3333, 0.4809], ["C", 0.6667, 0.6667, 0.4809], ["C", 0.8333, 0.0, 0.4809], ["C", 0.6667, 0.1667, 0.4809], ["C", 0.8333, 0.5, 0.4809], ["C", 0.0, 0.8333, 0.4809], ["C", 0.0, 0.3333, 0.4809], ["Si", 0.1667, 0.6667, 0.4391], ["Si", 0.3333, 0.0, 0.4391], ["Si", 0.1667, 0.1667, 0.4391], ["Si", 0.3333, 0.5, 0.4391], ["Si", 0.5, 0.8333, 0.4391], ["Si", 0.5, 0.3333, 0.4391], ["Si", 0.6667, 0.6667, 0.4391], ["Si", 0.8333, 0.0, 0.4391], ["Si", 0.6667, 0.1667, 0.4391], ["Si", 0.8333, 0.5, 0.4391], ["Si", 0.0, 0.8333, 0.4391], ["Si", 0.0, 0.3333, 0.4391], ["C", 1.0, 0.5, 0.4253], ["C", 0.1667, 0.8333, 0.4253], ["C", 0.0, 0.0, 0.4253], ["C", 0.1667, 0.3333, 0.4253], ["C", 0.3333, 0.6667, 0.4253], ["C", 0.3333, 0.1667, 0.4253], ["C", 0.5, 0.5, 0.4253], ["C", 0.6667, 0.8333, 0.4253], ["C", 0.5, 1.0, 0.4253], ["C", 0.6667, 0.3333, 0.4253], ["C", 0.8333, 0.6667, 0.4253], ["C", 0.8333, 0.1667, 0.4253], ["Si", 1.0, 0.5, 0.3835], ["Si", 0.1667, 0.8333, 0.3835], ["Si", 0.0, 0.0, 0.3835], ["Si", 0.1667, 0.3333, 0.3835], ["Si", 0.3333, 0.6667, 0.3835], ["Si", 0.3333, 0.1667, 0.3835], ["Si", 0.5, 0.5, 0.3835], ["Si", 0.6667, 0.8333, 0.3835], ["Si", 0.5, 1.0, 0.3835], ["Si", 0.6667, 0.3333, 0.3835], ["Si", 0.8333, 0.6667, 0.3835], ["Si", 0.8333, 0.1667, 0.3835], ["C", 0.1667, 0.6667, 0.3695], ["C", 0.3333, 0.0, 0.3695], ["C", 0.1667, 0.1667, 0.3695], ["C", 0.3333, 0.5, 0.3695], ["C", 0.5, 0.8333, 0.3695], ["C", 0.5, 0.3333, 0.3695], ["C", 0.6667, 0.6667, 0.3695], ["C", 0.8333, 0.0, 0.3695], ["C", 0.6667, 0.1667, 0.3695], ["C", 0.8333, 0.5, 0.3695], ["C", 0.0, 0.8333, 0.3695], ["C", 0.0, 0.3333, 0.3695], ["H", 0.1667, 0.6667, 0.3458], ["H", 0.3333, 0.0, 0.3458], ["H", 0.1667, 0.1667, 0.3458], ["H", 0.3333, 0.5, 0.3458], ["H", 0.5, 0.8333, 0.3458], ["H", 0.5, 0.3333, 0.3458], ["H", 0.6667, 0.6667, 0.3458], ["H", 0.8333, 0.0, 0.3458], ["H", 0.6667, 0.1667, 0.3458], ["H", 0.8333, 0.5, 0.3458], ["H", 0.0, 0.8333, 0.3458], ["H", 0.0, 0.3333, 0.3458], ["Si", 0.0004, 0.501, 0.0025], ["Si", 0.1659, 0.8325, 0.0003], ["Si", 0.9993, 0.9975, 0.001], ["Si", 0.165, 0.3314, 0.9997], ["Si", 0.3318, 0.6684, 0.0004], ["Si", 0.3326, 0.1723, 0.9992], ["Si", 0.5007, 0.5011, 0.0006], ["Si", 0.6646, 0.8363, 0.9998], ["Si", 0.4943, 0.9987, 0.0005], ["Si", 0.6702, 0.3379, 0.9991], ["Si", 0.8299, 0.6641, 0.0], ["Si", 0.8269, 0.1611, 0.999], ["C", 0.167, 0.6678, 0.0151], ["C", 0.3304, 0.0033, 0.0136], ["C", 0.1653, 0.1663, 0.0142], ["C", 0.3318, 0.5003, 0.0131], ["C", 0.4987, 0.8343, 0.0145], ["C", 0.5015, 0.3345, 0.0136], ["C", 0.6658, 0.6697, 0.0137], ["C", 0.8327, 0.9996, 0.0138], ["C", 0.6639, 0.1668, 0.0128], ["C", 0.8328, 0.5009, 0.0149], ["C", 0.9982, 0.8301, 0.0135], ["C", 0.9965, 0.3288, 0.0132], ["Si", 0.167, 0.6673, 0.0563], ["Si", 0.3329, 0.001, 0.0556], ["Si", 0.1666, 0.1666, 0.0558], ["Si", 0.333, 0.5002, 0.0554], ["Si", 0.4999, 0.8334, 0.0559], ["Si", 0.5004, 0.3332, 0.0555], ["Si", 0.6665, 0.6674, 0.0556], ["Si", 0.8331, 0.0001, 0.0557], ["Si", 0.6662, 0.1669, 0.0553], ["Si", 0.8328, 0.5002, 0.0561], ["Si", 0.9997, 0.8324, 0.0557], ["Si", 0.9991, 0.3317, 0.0555], ["C", 0.1667, 0.5, 0.0695], ["C", 0.3333, 0.8333, 0.0695], ["C", 0.1667, 1.0, 0.0695], ["C", 0.3333, 0.3333, 0.0695], ["C", 0.5, 0.6667, 0.0695], ["C", 0.5, 0.1667, 0.0695], ["C", 0.6667, 0.5, 0.0695], ["C", 0.8333, 0.8333, 0.0695], ["C", 0.6667, 1.0, 0.0695], ["C", 0.8333, 0.3333, 0.0695], ["C", 0.0, 0.6667, 0.0695], ["C", 0.0, 0.1667, 0.0695], ["Si", 0.1667, 0.5, 0.1114], ["Si", 0.3333, 0.8333, 0.1114], ["Si", 0.1667, 1.0, 0.1114], ["Si", 0.3333, 0.3333, 0.1114], ["Si", 0.5, 0.6667, 0.1114], ["Si", 0.5, 0.1667, 0.1114], ["Si", 0.6667, 0.5, 0.1114], ["Si", 0.8333, 0.8333, 0.1114], ["Si", 0.6667, 1.0, 0.1114], ["Si", 0.8333, 0.3333, 0.1114], ["Si", 0.0, 0.6667, 0.1114], ["Si", 0.0, 0.1667, 0.1114], ["C", 0.1667, 0.6667, 0.1254], ["C", 0.3333, 0.0, 0.1254], ["C", 0.1667, 0.1667, 0.1254], ["C", 0.3333, 0.5, 0.1254], ["C", 0.5, 0.8333, 0.1254], ["C", 0.5, 0.3333, 0.1254], ["C", 0.6667, 0.6667, 0.1254], ["C", 0.8333, 0.0, 0.1254], ["C", 0.6667, 0.1667, 0.1254], ["C", 0.8333, 0.5, 0.1254], ["C", 0.0, 0.8333, 0.1254], ["C", 0.0, 0.3333, 0.1254], ["Si", 0.1667, 0.6667, 0.1671], ["Si", 0.3333, 0.0, 0.1671], ["Si", 0.1667, 0.1667, 0.1671], ["Si", 0.3333, 0.5, 0.1671], ["Si", 0.5, 0.8333, 0.1671], ["Si", 0.5, 0.3333, 0.1671], ["Si", 0.6667, 0.6667, 0.1671], ["Si", 0.8333, 0.0, 0.1671], ["Si", 0.6667, 0.1667, 0.1671], ["Si", 0.8333, 0.5, 0.1671], ["Si", 0.0, 0.8333, 0.1671], ["Si", 0.0, 0.3333, 0.1671], ["C", 1.0, 0.5, 0.1809], ["C", 0.1667, 0.8333, 0.1809], ["C", 0.0, 0.0, 0.1809], ["C", 0.1667, 0.3333, 0.1809], ["C", 0.3333, 0.6667, 0.1809], ["C", 0.3333, 0.1667, 0.1809], ["C", 0.5, 0.5, 0.1809], ["C", 0.6667, 0.8333, 0.1809], ["C", 0.5, 1.0, 0.1809], ["C", 0.6667, 0.3333, 0.1809], ["C", 0.8333, 0.6667, 0.1809], ["C", 0.8333, 0.1667, 0.1809], ["Si", 1.0, 0.5, 0.2228], ["Si", 0.1667, 0.8333, 0.2228], ["Si", 0.0, 0.0, 0.2228], ["Si", 0.1667, 0.3333, 0.2228], ["Si", 0.3333, 0.6667, 0.2228], ["Si", 0.3333, 0.1667, 0.2228], ["Si", 0.5, 0.5, 0.2228], ["Si", 0.6667, 0.8333, 0.2228], ["Si", 0.5, 1.0, 0.2228], ["Si", 0.6667, 0.3333, 0.2228], ["Si", 0.8333, 0.6667, 0.2228], ["Si", 0.8333, 0.1667, 0.2228], ["C", 0.1667, 0.6667, 0.2368], ["C", 0.3333, 0.0, 0.2368], ["C", 0.1667, 0.1667, 0.2368], ["C", 0.3333, 0.5, 0.2368], ["C", 0.5, 0.8333, 0.2368], ["C", 0.5, 0.3333, 0.2368], ["C", 0.6667, 0.6667, 0.2368], ["C", 0.8333, 0.0, 0.2368], ["C", 0.6667, 0.1667, 0.2368], ["C", 0.8333, 0.5, 0.2368], ["C", 0.0, 0.8333, 0.2368], ["C", 0.0, 0.3333, 0.2368], ["H", 0.1667, 0.6667, 0.2604], ["H", 0.3333, 0.0, 0.2604], ["H", 0.1667, 0.1667, 0.2604], ["H", 0.3333, 0.5, 0.2604], ["H", 0.5, 0.8333, 0.2604], ["H", 0.5, 0.3333, 0.2604], ["H", 0.6667, 0.6667, 0.2604], ["H", 0.8333, 0.0, 0.2604], ["H", 0.6667, 0.1667, 0.2604], ["H", 0.8333, 0.5, 0.2604], ["H", 0.0, 0.8333, 0.2604], ["H", 0.0, 0.3333, 0.2604], ["O", 0.3297, 0.6894, 0.9643], ["O", 0.7385, 0.852, 0.8621], ["Ti", 0.8782, 0.427, 0.937], ["Si", 0.7556, 0.7552, 0.6648], ["O", 0.7209, 0.4336, 0.9097], ["O", 0.5242, 0.2654, 0.785], ["Ti", 0.7673, 0.5978, 0.7234], ["O", 0.9363, 0.2026, 0.7602], ["Si", 0.3261, 0.8299, 0.9505], ["Si", 0.0856, 0.1554, 0.6653], ["Si", 0.4425, 0.6888, 0.8442], ["O", 0.9196, 0.0993, 0.8133], ["Ti", 0.5191, 0.0203, 0.7089], ["O", 0.6604, 0.5895, 0.6813], ["O", 0.4685, 0.8189, 0.8665], ["O", 0.6653, 0.8549, 0.9635], ["O", 0.6918, 0.3602, 0.9629], ["O", 0.1731, 0.3237, 0.9636], ["O", 0.1839, 0.8308, 0.964], ["O", 0.3494, 0.3866, 0.9165], ["O", 0.335, 0.834, 0.9151], ["Si", 0.7267, 0.9929, 0.9406], ["O", 0.3514, 0.173, 0.6403], ["O", 0.1984, 0.3846, 0.7853], ["Si", 0.86, 0.5284, 0.8865], ["Si", 0.5096, 0.26, 0.7491], ["Si", 0.8246, 0.1031, 0.7853], ["O", 0.0006, 0.9861, 0.9654], ["O", 0.024, 0.6712, 0.7958], ["O", 0.9332, 0.3178, 0.9161], ["O", 0.8851, 0.585, 0.6965], ["O", 0.4892, 0.1701, 0.6896], ["O", 0.4406, 0.5538, 0.8623], ["Si", 0.2702, 0.2772, 0.7159], ["Ti", 0.3257, 0.3727, 0.8757], ["Si", 0.6122, 0.7807, 0.7148], ["O", 0.4731, 0.5078, 0.6416], ["O", 0.629, 0.682, 0.7418], ["O", 0.8583, 0.1659, 0.869], ["Si", 0.2593, 0.7598, 0.6658], ["O", 0.6879, 0.0878, 0.6894], ["Si", 0.4941, 0.175, 0.6551], ["O", 0.8971, 0.4262, 0.8666], ["O", 0.6797, 0.8211, 0.643], ["O", 0.5254, 0.121, 0.742], ["O", 0.742, 0.9367, 0.7742], ["O", 0.9075, 0.72, 0.7497], ["O", 0.8495, 0.7129, 0.6427], ["Ti", 0.8118, 0.7727, 0.8883], ["O", 0.4692, 0.9752, 0.9645], ["O", 0.8289, 0.188, 0.6406], ["O", 0.3146, 0.0653, 0.8351], ["Si", 0.958, 0.7715, 0.7843], ["O", 0.1408, 0.6271, 0.6858], ["O", 0.7057, 0.1471, 0.7949], ["O", 0.2817, 0.613, 0.8295], ["O", 0.1557, 0.3017, 0.6437], ["O", 0.8004, 0.137, 0.9626], ["O", 0.0198, 0.0164, 0.6427], ["O", 0.8114, 0.6485, 0.9638], ["Si", 0.0892, 0.355, 0.7579], ["O", 0.5454, 0.7321, 0.8148], ["O", 0.0062, 0.416, 0.8157], ["O", 0.395, 0.4002, 0.696], ["O", 0.2275, 0.2719, 0.8353], ["Ti", 0.6591, 0.7526, 0.7833], ["Si", 0.2556, 0.2671, 0.9414], ["O", 0.6692, 0.6591, 0.9133], ["O", 0.9728, 0.5119, 0.6422], ["O", 0.1714, 0.3418, 0.7289], ["O", 0.6414, 0.4174, 0.736], ["Ti", 0.1568, 0.0739, 0.8248], ["Ti", 0.8762, 0.0286, 0.8509], ["O", 0.7996, 0.729, 0.799], ["O", 0.1408, 0.1374, 0.9198], ["O", 0.9795, 0.5872, 0.9133], ["O", 0.0032, 0.4982, 0.9669], ["Si", 0.6582, 0.2675, 0.8025], ["O", 0.3503, 0.2378, 0.7415], ["O", 0.5663, 0.8878, 0.7282], ["O", 0.0708, 0.9392, 0.7936], ["O", 0.0378, 0.4778, 0.7598], ["O", 0.3289, 0.1948, 0.9629], ["O", 0.1852, 0.1497, 0.6916], ["O", 0.0321, 0.0031, 0.8559], ["O", 0.7935, 0.4223, 0.7925], ["Si", 0.9989, 0.9896, 0.9298], ["O", 0.6385, 0.3197, 0.6414], ["O", 0.7727, 0.8394, 0.6964], ["O", 0.9041, 0.357, 0.6896], ["O", 0.9772, 0.8524, 0.9114], ["O", 0.8384, 0.6422, 0.8673], ["Si", 0.4751, 0.9224, 0.8934], ["O", 0.8528, 0.993, 0.9202], ["Ti", 0.1724, 0.4199, 0.8242], ["Si", 0.9683, 0.5009, 0.7905], ["Si", 0.458, 0.1633, 0.8558], ["O", 0.3634, 0.8766, 0.689], ["O", 0.9552, 0.1464, 0.6844], ["Si", 0.841, 0.1964, 0.6763], ["O", 0.5107, 0.4981, 0.9646], ["O", 0.5005, 0.0358, 0.6403], ["O", 0.4315, 0.2837, 0.8717], ["O", 0.3273, 0.6875, 0.6429], ["O", 0.4851, 0.675, 0.691], ["O", 0.6148, 0.9794, 0.9152], ["O", 0.6061, 0.2422, 0.8366], ["Si", 0.4875, 0.5369, 0.6767], ["Si", 0.9727, 0.5208, 0.6784], ["O", 0.1301, 0.3835, 0.8705], ["Ti", 0.6589, 0.5279, 0.9399], ["Si", 0.9629, 0.3295, 0.8807], ["O", 0.4731, 0.0608, 0.88], ["O", 0.1836, 0.8265, 0.6431]]}, "structure_after_r2scan": {"lattice_angstrom": [[9.228, 5.328, 0.0], [-9.228, 5.328, 0.0], [0.0, 0.0, 45.202]], "sites_fractional": [["Si", 0.9957, 0.5016, 0.6066], ["Si", 0.1702, 0.8331, 0.6069], ["Si", 0.0045, 0.0021, 0.606], ["Si", 0.1638, 0.3283, 0.6075], ["Si", 0.3309, 0.6694, 0.6068], ["Si", 0.3344, 0.1673, 0.6045], ["Si", 0.4948, 0.5007, 0.6058], ["Si", 0.6681, 0.8325, 0.6067], ["Si", 0.5013, 0.0057, 0.605], ["Si", 0.6633, 0.3344, 0.6056], ["Si", 0.8359, 0.6739, 0.6065], ["Si", 0.8314, 0.1699, 0.6056], ["C", 0.1644, 0.6657, 0.5923], ["C", 0.3322, 0.9994, 0.5913], ["C", 0.1678, 0.1675, 0.5918], ["C", 0.3282, 0.5001, 0.5933], ["C", 0.5017, 0.8356, 0.5937], ["C", 0.4988, 0.3368, 0.5916], ["C", 0.6655, 0.6662, 0.5925], ["C", 0.8345, 0.0013, 0.5934], ["C", 0.6675, 0.1701, 0.5911], ["C", 0.8306, 0.5031, 0.5931], ["C", 0.0038, 0.8357, 0.5928], ["C", 0.0007, 0.3357, 0.5932], ["Si", 0.1661, 0.6662, 0.5507], ["Si", 0.3325, 0.9994, 0.5502], ["Si", 0.1669, 0.1668, 0.5504], ["Si", 0.3314, 0.4995, 0.551], ["Si", 0.5005, 0.8338, 0.5511], ["Si", 0.4999, 0.3342, 0.5503], ["Si", 0.6664, 0.6661, 0.5507], ["Si", 0.8333, 0.0, 0.551], ["Si", 0.6668, 0.1673, 0.5501], ["Si", 0.8324, 0.5006, 0.5509], ["Si", 0.0013, 0.8338, 0.5508], ["Si", 0.0007, 0.3342, 0.551], ["C", 0.1667, 0.5, 0.5368], ["C", 0.3333, 0.8333, 0.5368], ["C", 0.1667, 1.0, 0.5368], ["C", 0.3333, 0.3333, 0.5368], ["C", 0.5, 0.6667, 0.5368], ["C", 0.5, 0.1667, 0.5368], ["C", 0.6667, 0.5, 0.5368], ["C", 0.8333, 0.8333, 0.5368], ["C", 0.6667, 1.0, 0.5368], ["C", 0.8333, 0.3333, 0.5368], ["C", 0.0, 0.6667, 0.5368], ["C", 0.0, 0.1667, 0.5368], ["Si", 0.1667, 0.5, 0.4949], ["Si", 0.3333, 0.8333, 0.4949], ["Si", 0.1667, 1.0, 0.4949], ["Si", 0.3333, 0.3333, 0.4949], ["Si", 0.5, 0.6667, 0.4949], ["Si", 0.5, 0.1667, 0.4949], ["Si", 0.6667, 0.5, 0.4949], ["Si", 0.8333, 0.8333, 0.4949], ["Si", 0.6667, 1.0, 0.4949], ["Si", 0.8333, 0.3333, 0.4949], ["Si", 0.0, 0.6667, 0.4949], ["Si", 0.0, 0.1667, 0.4949], ["C", 0.1667, 0.6667, 0.4809], ["C", 0.3333, 0.0, 0.4809], ["C", 0.1667, 0.1667, 0.4809], ["C", 0.3333, 0.5, 0.4809], ["C", 0.5, 0.8333, 0.4809], ["C", 0.5, 0.3333, 0.4809], ["C", 0.6667, 0.6667, 0.4809], ["C", 0.8333, 0.0, 0.4809], ["C", 0.6667, 0.1667, 0.4809], ["C", 0.8333, 0.5, 0.4809], ["C", 0.0, 0.8333, 0.4809], ["C", 0.0, 0.3333, 0.4809], ["Si", 0.1667, 0.6667, 0.4391], ["Si", 0.3333, 0.0, 0.4391], ["Si", 0.1667, 0.1667, 0.4391], ["Si", 0.3333, 0.5, 0.4391], ["Si", 0.5, 0.8333, 0.4391], ["Si", 0.5, 0.3333, 0.4391], ["Si", 0.6667, 0.6667, 0.4391], ["Si", 0.8333, 0.0, 0.4391], ["Si", 0.6667, 0.1667, 0.4391], ["Si", 0.8333, 0.5, 0.4391], ["Si", 0.0, 0.8333, 0.4391], ["Si", 0.0, 0.3333, 0.4391], ["C", 1.0, 0.5, 0.4253], ["C", 0.1667, 0.8333, 0.4253], ["C", 0.0, 0.0, 0.4253], ["C", 0.1667, 0.3333, 0.4253], ["C", 0.3333, 0.6667, 0.4253], ["C", 0.3333, 0.1667, 0.4253], ["C", 0.5, 0.5, 0.4253], ["C", 0.6667, 0.8333, 0.4253], ["C", 0.5, 1.0, 0.4253], ["C", 0.6667, 0.3333, 0.4253], ["C", 0.8333, 0.6667, 0.4253], ["C", 0.8333, 0.1667, 0.4253], ["Si", 1.0, 0.5, 0.3835], ["Si", 0.1667, 0.8333, 0.3835], ["Si", 0.0, 0.0, 0.3835], ["Si", 0.1667, 0.3333, 0.3835], ["Si", 0.3333, 0.6667, 0.3835], ["Si", 0.3333, 0.1667, 0.3835], ["Si", 0.5, 0.5, 0.3835], ["Si", 0.6667, 0.8333, 0.3835], ["Si", 0.5, 1.0, 0.3835], ["Si", 0.6667, 0.3333, 0.3835], ["Si", 0.8333, 0.6667, 0.3835], ["Si", 0.8333, 0.1667, 0.3835], ["C", 0.1667, 0.6667, 0.3695], ["C", 0.3333, 0.0, 0.3695], ["C", 0.1667, 0.1667, 0.3695], ["C", 0.3333, 0.5, 0.3695], ["C", 0.5, 0.8333, 0.3695], ["C", 0.5, 0.3333, 0.3695], ["C", 0.6667, 0.6667, 0.3695], ["C", 0.8333, 0.0, 0.3695], ["C", 0.6667, 0.1667, 0.3695], ["C", 0.8333, 0.5, 0.3695], ["C", 0.0, 0.8333, 0.3695], ["C", 0.0, 0.3333, 0.3695], ["H", 0.1667, 0.6667, 0.3458], ["H", 0.3333, 0.0, 0.3458], ["H", 0.1667, 0.1667, 0.3458], ["H", 0.3333, 0.5, 0.3458], ["H", 0.5, 0.8333, 0.3458], ["H", 0.5, 0.3333, 0.3458], ["H", 0.6667, 0.6667, 0.3458], ["H", 0.8333, 0.0, 0.3458], ["H", 0.6667, 0.1667, 0.3458], ["H", 0.8333, 0.5, 0.3458], ["H", 0.0, 0.8333, 0.3458], ["H", 0.0, 0.3333, 0.3458], ["Si", 0.0017, 0.4989, 0.0024], ["Si", 0.1676, 0.8308, 0.0], ["Si", 0.0012, 0.9949, 0.0008], ["Si", 0.1666, 0.3291, 0.9994], ["Si", 0.3332, 0.6667, 0.0002], ["Si", 0.3336, 0.1696, 0.9993], ["Si", 0.5031, 0.4989, 0.0002], ["Si", 0.6654, 0.8337, 0.0002], ["Si", 0.4954, 0.9965, 0.0004], ["Si", 0.6718, 0.3349, 0.9995], ["Si", 0.8319, 0.6625, 0.0002], ["Si", 0.8278, 0.1587, 0.9993], ["C", 0.1679, 0.6658, 0.0149], ["C", 0.3316, 0.0015, 0.0136], ["C", 0.1661, 0.1643, 0.0141], ["C", 0.3336, 0.4986, 0.0125], ["C", 0.4997, 0.8324, 0.0146], ["C", 0.5026, 0.3322, 0.0136], ["C", 0.667, 0.6675, 0.0136], ["C", 0.8345, 0.9977, 0.0137], ["C", 0.6648, 0.1642, 0.0129], ["C", 0.8345, 0.4991, 0.015], ["C", 0.9999, 0.8284, 0.0136], ["C", 0.998, 0.327, 0.013], ["Si", 0.167, 0.6669, 0.0561], ["Si", 0.3329, 0.0007, 0.0555], ["Si", 0.1666, 0.1662, 0.0556], ["Si", 0.3334, 0.4999, 0.0552], ["Si", 0.4999, 0.833, 0.0559], ["Si", 0.5006, 0.3328, 0.0554], ["Si", 0.6666, 0.667, 0.0555], ["Si", 0.8336, 0.9999, 0.0556], ["Si", 0.6661, 0.1663, 0.0553], ["Si", 0.8332, 0.5, 0.0561], ["Si", 0.0001, 0.8319, 0.0556], ["Si", 0.9994, 0.3311, 0.0554], ["C", 0.1667, 0.5, 0.0695], ["C", 0.3333, 0.8333, 0.0695], ["C", 0.1667, 1.0, 0.0695], ["C", 0.3333, 0.3333, 0.0695], ["C", 0.5, 0.6667, 0.0695], ["C", 0.5, 0.1667, 0.0695], ["C", 0.6667, 0.5, 0.0695], ["C", 0.8333, 0.8333, 0.0695], ["C", 0.6667, 1.0, 0.0695], ["C", 0.8333, 0.3333, 0.0695], ["C", 0.0, 0.6667, 0.0695], ["C", 0.0, 0.1667, 0.0695], ["Si", 0.1667, 0.5, 0.1114], ["Si", 0.3333, 0.8333, 0.1114], ["Si", 0.1667, 1.0, 0.1114], ["Si", 0.3333, 0.3333, 0.1114], ["Si", 0.5, 0.6667, 0.1114], ["Si", 0.5, 0.1667, 0.1114], ["Si", 0.6667, 0.5, 0.1114], ["Si", 0.8333, 0.8333, 0.1114], ["Si", 0.6667, 1.0, 0.1114], ["Si", 0.8333, 0.3333, 0.1114], ["Si", 0.0, 0.6667, 0.1114], ["Si", 0.0, 0.1667, 0.1114], ["C", 0.1667, 0.6667, 0.1254], ["C", 0.3333, 0.0, 0.1254], ["C", 0.1667, 0.1667, 0.1254], ["C", 0.3333, 0.5, 0.1254], ["C", 0.5, 0.8333, 0.1254], ["C", 0.5, 0.3333, 0.1254], ["C", 0.6667, 0.6667, 0.1254], ["C", 0.8333, 0.0, 0.1254], ["C", 0.6667, 0.1667, 0.1254], ["C", 0.8333, 0.5, 0.1254], ["C", 0.0, 0.8333, 0.1254], ["C", 0.0, 0.3333, 0.1254], ["Si", 0.1667, 0.6667, 0.1671], ["Si", 0.3333, 0.0, 0.1671], ["Si", 0.1667, 0.1667, 0.1671], ["Si", 0.3333, 0.5, 0.1671], ["Si", 0.5, 0.8333, 0.1671], ["Si", 0.5, 0.3333, 0.1671], ["Si", 0.6667, 0.6667, 0.1671], ["Si", 0.8333, 0.0, 0.1671], ["Si", 0.6667, 0.1667, 0.1671], ["Si", 0.8333, 0.5, 0.1671], ["Si", 0.0, 0.8333, 0.1671], ["Si", 0.0, 0.3333, 0.1671], ["C", 1.0, 0.5, 0.1809], ["C", 0.1667, 0.8333, 0.1809], ["C", 0.0, 0.0, 0.1809], ["C", 0.1667, 0.3333, 0.1809], ["C", 0.3333, 0.6667, 0.1809], ["C", 0.3333, 0.1667, 0.1809], ["C", 0.5, 0.5, 0.1809], ["C", 0.6667, 0.8333, 0.1809], ["C", 0.5, 1.0, 0.1809], ["C", 0.6667, 0.3333, 0.1809], ["C", 0.8333, 0.6667, 0.1809], ["C", 0.8333, 0.1667, 0.1809], ["Si", 1.0, 0.5, 0.2228], ["Si", 0.1667, 0.8333, 0.2228], ["Si", 0.0, 0.0, 0.2228], ["Si", 0.1667, 0.3333, 0.2228], ["Si", 0.3333, 0.6667, 0.2228], ["Si", 0.3333, 0.1667, 0.2228], ["Si", 0.5, 0.5, 0.2228], ["Si", 0.6667, 0.8333, 0.2228], ["Si", 0.5, 1.0, 0.2228], ["Si", 0.6667, 0.3333, 0.2228], ["Si", 0.8333, 0.6667, 0.2228], ["Si", 0.8333, 0.1667, 0.2228], ["C", 0.1667, 0.6667, 0.2368], ["C", 0.3333, 0.0, 0.2368], ["C", 0.1667, 0.1667, 0.2368], ["C", 0.3333, 0.5, 0.2368], ["C", 0.5, 0.8333, 0.2368], ["C", 0.5, 0.3333, 0.2368], ["C", 0.6667, 0.6667, 0.2368], ["C", 0.8333, 0.0, 0.2368], ["C", 0.6667, 0.1667, 0.2368], ["C", 0.8333, 0.5, 0.2368], ["C", 0.0, 0.8333, 0.2368], ["C", 0.0, 0.3333, 0.2368], ["H", 0.1667, 0.6667, 0.2604], ["H", 0.3333, 0.0, 0.2604], ["H", 0.1667, 0.1667, 0.2604], ["H", 0.3333, 0.5, 0.2604], ["H", 0.5, 0.8333, 0.2604], ["H", 0.5, 0.3333, 0.2604], ["H", 0.6667, 0.6667, 0.2604], ["H", 0.8333, 0.0, 0.2604], ["H", 0.6667, 0.1667, 0.2604], ["H", 0.8333, 0.5, 0.2604], ["H", 0.0, 0.8333, 0.2604], ["H", 0.0, 0.3333, 0.2604], ["O", 0.3321, 0.6879, 0.9641], ["O", 0.761, 0.8349, 0.8615], ["Ti", 0.8876, 0.4061, 0.9367], ["Si", 0.7554, 0.7514, 0.6644], ["O", 0.7307, 0.4077, 0.9096], ["O", 0.5317, 0.2697, 0.7845], ["Ti", 0.7684, 0.5887, 0.7221], ["O", 0.9343, 0.1952, 0.7584], ["Si", 0.3299, 0.8285, 0.9501], ["Si", 0.0858, 0.1481, 0.6649], ["Si", 0.4581, 0.6708, 0.8448], ["O", 0.92, 0.1003, 0.8122], ["Ti", 0.5188, 0.015, 0.7091], ["O", 0.662, 0.5853, 0.6812], ["O", 0.4785, 0.7952, 0.8683], ["O", 0.6652, 0.8499, 0.964], ["O", 0.6964, 0.3554, 0.9632], ["O", 0.176, 0.3192, 0.9632], ["O", 0.1877, 0.8294, 0.9637], ["O", 0.3528, 0.3762, 0.9161], ["O", 0.3414, 0.8323, 0.9146], ["Si", 0.7295, 0.9871, 0.9412], ["O", 0.3518, 0.1698, 0.6406], ["O", 0.197, 0.3703, 0.7831], ["Si", 0.8659, 0.4969, 0.8856], ["Si", 0.509, 0.2543, 0.7487], ["Si", 0.8241, 0.1004, 0.7841], ["O", 0.007, 0.9788, 0.9653], ["O", 0.0387, 0.674, 0.7932], ["O", 0.9562, 0.3024, 0.9171], ["O", 0.8822, 0.5716, 0.6953], ["O", 0.4883, 0.1644, 0.6899], ["O", 0.4614, 0.5375, 0.8623], ["Si", 0.2714, 0.2702, 0.715], ["Ti", 0.3344, 0.3582, 0.8754], ["Si", 0.6141, 0.7748, 0.7149], ["O", 0.4744, 0.5045, 0.6416], ["O", 0.6346, 0.6776, 0.7417], ["O", 0.8891, 0.1387, 0.8711], ["Si", 0.2601, 0.7569, 0.6653], ["O", 0.6911, 0.09, 0.6907], ["Si", 0.494, 0.1709, 0.6553], ["O", 0.9044, 0.3911, 0.8671], ["O", 0.6785, 0.817, 0.6431], ["O", 0.5169, 0.11, 0.7427], ["O", 0.7382, 0.9319, 0.7743], ["O", 0.9125, 0.715, 0.7476], ["O", 0.849, 0.7089, 0.6426], ["Ti", 0.8219, 0.7438, 0.8869], ["O", 0.4716, 0.9734, 0.9644], ["O", 0.8274, 0.1818, 0.6409], ["O", 0.3381, 0.0572, 0.8309], ["Si", 0.9747, 0.7749, 0.781], ["O", 0.1428, 0.6257, 0.6859], ["O", 0.709, 0.1493, 0.7935], ["O", 0.3, 0.5948, 0.8291], ["O", 0.1538, 0.2959, 0.6438], ["O", 0.7998, 0.1343, 0.9626], ["O", 0.0212, 0.0102, 0.6424], ["O", 0.8161, 0.6451, 0.9639], ["Si", 0.0882, 0.3464, 0.7558], ["O", 0.564, 0.7217, 0.8159], ["O", 0.0217, 0.4226, 0.8147], ["O", 0.3984, 0.392, 0.6954], ["O", 0.2438, 0.2646, 0.8319], ["Ti", 0.6715, 0.7491, 0.783], ["Si", 0.2562, 0.2591, 0.9413], ["O", 0.6793, 0.6334, 0.9118], ["O", 0.9749, 0.5061, 0.6421], ["O", 0.1713, 0.3357, 0.7268], ["O", 0.6413, 0.4096, 0.735], ["Ti", 0.1859, 0.0735, 0.8198], ["Ti", 0.896, 0.0091, 0.8477], ["O", 0.8236, 0.7428, 0.798], ["O", 0.1418, 0.1291, 0.9196], ["O", 0.9871, 0.5635, 0.9122], ["O", 0.0057, 0.4937, 0.9668], ["Si", 0.6673, 0.2731, 0.8017], ["O", 0.3498, 0.2341, 0.7416], ["O", 0.5686, 0.8827, 0.728], ["O", 0.0925, 0.9444, 0.7879], ["O", 0.0421, 0.4723, 0.7583], ["O", 0.3308, 0.19, 0.9629], ["O", 0.1858, 0.1417, 0.6912], ["O", 0.0562, 0.9911, 0.8496], ["O", 0.8047, 0.4266, 0.7919], ["Si", 0.0002, 0.9804, 0.9298], ["O", 0.6383, 0.3158, 0.6417], ["O", 0.7735, 0.8339, 0.6962], ["O", 0.9179, 0.3521, 0.6896], ["O", 0.9832, 0.8467, 0.9103], ["O", 0.8507, 0.6134, 0.866], ["Si", 0.483, 0.9087, 0.8929], ["O", 0.8549, 0.9843, 0.922], ["Ti", 0.1791, 0.4057, 0.8221], ["Si", 0.9794, 0.5022, 0.7892], ["Si", 0.4705, 0.1524, 0.8541], ["O", 0.3657, 0.8724, 0.6887], ["O", 0.9525, 0.1323, 0.6841], ["Si", 0.8439, 0.19, 0.6764], ["O", 0.5191, 0.4938, 0.9642], ["O", 0.5001, 0.0319, 0.6405], ["O", 0.4268, 0.2547, 0.8726], ["O", 0.3279, 0.6839, 0.6428], ["O", 0.4852, 0.6667, 0.6917], ["O", 0.6197, 0.9728, 0.9153], ["O", 0.6204, 0.2518, 0.8362], ["Si", 0.4887, 0.5308, 0.6765], ["Si", 0.977, 0.5137, 0.6779], ["O", 0.147, 0.3675, 0.8699], ["Ti", 0.6679, 0.5116, 0.9412], ["Si", 0.9807, 0.3053, 0.8817], ["O", 0.4899, 0.0437, 0.8757], ["O", 0.184, 0.8234, 0.643]]}, "definitions": "The barrier for holes is the channel's valence edge less the insulator's, and that for electrons is the insulator's conduction edge less the channel's. By our own rule, the glass's valence edge passes over one filled level for every 20 anions, which in oxides usually puts it 0.2 to 0.7 eV under the highest, and with nitrogen can put it further. Its conduction edge passes over up to as many empty levels that are spread over fewer than ten atoms.", "run_times": ["r²SCAN and HSE06 on the channel's crystal (8 atoms): 8 s on 16 vCPUs (Intel Xeon).", "melt, quench and vibrations of the glass with PET-MAD, 6 runs (111 atoms): 951 to 2,157 s each on 4 vCPUs (AMD EPYC, Intel Xeon).", "r²SCAN relaxation of the glass in the DFT code, 6 runs (111 atoms): 108 to 285 s each on 16 vCPUs (AMD EPYC).", "levels of the glass in the DFT code, once with HSE06 and twice with dielectric-dependent PBE0, 6 runs (111 atoms): 272 to 908 s each on 16 vCPUs (AMD EPYC, Intel Xeon).", "melt and quench of the insulator on the channel with PET-MAD, 10 runs (282 atoms): 1,135 to 5,177 s each on 16 vCPUs (AMD EPYC).", "r²SCAN relaxation of the stack in the DFT code, 10 runs (378 atoms): 194 to 346 s each on 16 vCPUs (AMD EPYC, Intel Xeon)."]}